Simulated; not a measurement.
{"formula": "Hf2ON2", "space_group": "P1", "property": "Bader charges", "method": {"name": "r²SCAN, with Bader's analysis of the density", "program": "our DFT code", "known_error": "In our tests on over 100 crystals, our DFT code's and VASP's mean charges of an element differed by 0.01 e in the median, and by about 0.3 e at most, in perchlorates, where our DFT code's match a calculation with all the electrons."}, "notes": ["Sites are numbered by element in the order of the structure's list, and are given only where an element's atoms differ by 0.05 e or more.", "A Bader charge is not an oxidation state: in a salt it's usually smaller, and in an alloy it also counts how the atoms share the space.", "Our own script averages the atoms' charges, and gives any maximum of the density on a bond between two like atoms of a non-metal or metalloid to those atoms.", "The values leave out spin–orbit coupling.", "The remaining notes are on the crystal's structure and ground state.", "The gap in r²SCAN is typically 20 to 30% too narrow, by our tests."], "structure": {"cell": {"a": 8.7, "b": 8.702, "c": 8.703, "alpha": 109.52, "beta": 109.36, "gamma": 109.45}, "sites": [["Hf", "1a", 0, 0, 0], ["Hf", "1a", 0.0058, 0.5064, 0.5041], ["Hf", "1a", 0.0449, 0.2821, 0.8274], ["Hf", "1a", 0.2334, 0.2582, 0.548], ["Hf", "1a", 0.2487, 0.0335, 0.7781], ["Hf", "1a", 0.2544, 0.5417, 0.3023], ["Hf", "1a", 0.2888, 0.8242, 0.0372], ["Hf", "1a", 0.4664, 0.7825, 0.75], ["Hf", "1a", 0.5027, 0.0713, 0.5673], ["Hf", "1a", 0.5104, 0.5772, 0.0725], ["Hf", "1a", 0.548, 0.2901, 0.3308], ["Hf", "1a", 0.7249, 0.7592, 0.5415], ["Hf", "1a", 0.7411, 0.0271, 0.2806], ["Hf", "1a", 0.7587, 0.5492, 0.7838], ["Hf", "1a", 0.8023, 0.3247, 0.0518], ["Hf", "1a", 0.9779, 0.7901, 0.2601], ["O", "1a", 0.2495, 0.574, 0.0541], ["O", "1a", 0.2942, 0.0889, 0.0642], ["O", "1a", 0.4768, 0.4861, 0.2705], ["O", "1a", 0.5314, 0.0781, 0.835], ["O", "1a", 0.7075, 0.519, 0.0121], ["O", "1a", 0.7924, 0.2987, 0.7786], ["O", "1a", 0.9785, 0.274, 0.5646], ["O", "1a", 0.9993, 0.0576, 0.2611], ["N", "1a", 0.0199, 0.2672, 0.063], ["N", "1a", 0.0278, 0.5835, 0.2998], ["N", "1a", 0.0315, 0.7666, 0.0316], ["N", "1a", 0.2119, 0.771, 0.7583], ["N", "1a", 0.2237, 0.9921, 0.5167], ["N", "1a", 0.2646, 0.5023, 0.5278], ["N", "1a", 0.3023, 0.3138, 0.8255], ["N", "1a", 0.4875, 0.3141, 0.5552], ["N", "1a", 0.4949, 0.8102, 0.516], ["N", "1a", 0.5171, 0.0283, 0.322], ["N", "1a", 0.5284, 0.7952, 0.0162], ["N", "1a", 0.7245, 0.7801, 0.8078], ["N", "1a", 0.7455, 0.2608, 0.241], ["N", "1a", 0.769, 0.8071, 0.3315], ["N", "1a", 0.7986, 0.5495, 0.5601], ["N", "1a", 0.9865, 0.0056, 0.7465]], "relaxed_in": "r²SCAN", "starting_structure": "a calculated one from the Materials Project"}, "values": {"mean_charges_e": {"Hf": 2.51, "O": -1.43, "N": -1.8}, "charges_of_unlike_sites_e": {"Hf1": 2.51, "Hf2": 2.5, "Hf3": 2.55, "Hf4": 2.51, "Hf5": 2.52, "Hf6": 2.51, "Hf7": 2.51, "Hf8": 2.49, "Hf9": 2.52, "Hf10": 2.55, "Hf11": 2.51, "Hf12": 2.48, "Hf13": 2.51, "Hf14": 2.5, "Hf15": 2.52, "Hf16": 2.5}, "mean_basin_volumes_Å3": {"Hf": 10.7, "O": 13.2, "N": 14.4}}, "ground_state": {"method": "r²SCAN", "program": "our DFT code", "energy_above_hull_meV_per_atom": 0, "magnetic_order": "none"}, "run_times": {"this_property": ["Our DFT code, r²SCAN single point with Bader charges (40 atoms, 96 k-points): 2.2 min on 16 vCPUs (AMD EPYC)."]}}